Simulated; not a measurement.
{"material": "amorphous SiO₂/largely crystalline HfO₂ with an oxide layer of 75% W and 25% Lu", "family": "dipole layers between amorphous silica and largely crystalline hafnia", "design": {"dopant": "Lu", "codopant": "W", "share": 75}, "added_cations_1e14_per_cm2": {"Lu": 1.81, "W": 5.44}, "method": "Learned potentials made this structure. NEP89 quenched the two films, and PET-MAD relaxed them, and then, with every mass set to 25 u, melted the middle of the stack at 5000 K, held it at 3200 K for 4.5 ps, cooled it to 1400 K in 9 ps and then to 100 K, and relaxed it. r²SCAN at 500 eV (PAW, Γ point, dipole correction) then relaxed it for up to 12 steps, towards 0.12 eV/Å. Atoms tagged 0 stayed where the potentials put them, and those tagged 2 moved as one body. The undoped stacks' and crystalline oxides' values were calculated beforehand in the DFT code, with the same PAW files. A threshold shift is the vacuum step of a blank, which is the same stack with a layer of HfO₂, less this stack's.", "check_against_measurements": "This method missed its check: for six elements, differences between mean shifts were 0.32 V off, where 0.25 was allowed and predicting no change gives 0.44. That supports a large change's direction, and not its size. The other quantities are unchecked. No measured shift was compared for Lu. No measured shift was compared for W.", "limits": "There is no silicon channel, gate metal or fixed charge, and the layer was put at the interface by hand. The potentials have no explicit long-range electrostatics. PET-MAD's energies favour large dipoles more than r²SCAN's do, so it probably exaggerates differences between layers. The slab's free faces can set its gap. The melt's height is fixed by an assumed volume for each oxide, which the added thickness mostly repeats.", "note": "This is one small glass. Its step scatters from glass to glass by 0.6 to 1.2 V, depending on the layer, so only the mean of many is a prediction. A state's shares are as the DFT code divides it among the atoms, and another division would give other shares.", "zero_of_the_shifts": "The blank only adds HfO₂ to HfO₂, which should shift nothing, yet its vacuum step lies 0.26 ± 0.05 V from that of the stack with no layer, for an unknown cause. So the zero of these shifts is unsure by about that much, and those from the blank were mostly more negative than the measured ones. This layer's mean shift is negative from the blank and positive from the stack with no layer, so the calculation doesn't show which way it moves a threshold.", "threshold_shift_of_all_cells_V": {"mean": -0.038, "standard_error": 0.074, "cells": 126, "mean_from_the_stack_with_no_layer": 0.243}, "r2SCAN": {"vacuum_step_hafnia_less_silica_eV": -2.675, "slab_gap_eV": 2.194, "highest_filled_state_shares": {"Si": 0.04, "O": 0.91, "Hf": 0.0, "W": 0.0, "Lu": 0.05}, "lowest_empty_state_shares": {"Si": 0.0, "O": 0.38, "Hf": 0.07, "W": 0.55, "Lu": 0.0}, "threshold_shift_V": 0.653, "largest_force_left_eV_per_angstrom": 0.076, "dopants": {"Lu": {"effective_coordination_number": 4.33, "oxygen_bond_angstrom": 2.14, "share_of_its_oxygens_on_Si": 0.6, "share_of_its_oxygens_on_Hf": 0.1}, "W": {"effective_coordination_number": 4.89, "oxygen_bond_angstrom": 1.847, "share_of_its_oxygens_on_Si": 0.15, "share_of_its_oxygens_on_Hf": 0.59}}, "Si_O_Si_bridges": 44, "oxygens_on_one_Si": 8, "O_O_bonds": 0}, "structure_from_the_learned_potentials": {"cell_angstrom": [10.5, 10.5, 30.0], "elements": "Si O Si O Si O Si Si O O O Si O Si O O O Si O O O O Si O Si O O O O Si O O O O O O Si Si Si Si Si O O O O O Si O O O O O O O O O Si O O O Si Si O O O Si O Si O O Si Si O O Hf Hf O O Hf O Hf O O O O Hf Hf O Hf O Hf O O Hf O O O O O Hf O Hf O O O O Hf O O O O Hf O O Hf O O Hf Hf O O Hf O Hf Hf O Hf O O O Hf O O O Hf O O O O O O Hf Hf O O O O W O O W W O O O O Lu Lu O O O W O O O O O W O O O O W", "tags": "01010000111111011111110110011001001011101000011110000010000101001101001012122112212112211222111221112121111122121111221112221212122122122212122211111111111111111111111111111", "positions_angstrom": [[3.743, 9.258, 7.117], [5.853, 3.486, 10.492], [0.996, 9.025, 6.275], [0.386, 8.366, 17.794], [5.669, 6.847, 7.283], [3.729, 0.395, 7.33], [1.188, 6.043, 5.956], [9.689, 3.949, 5.724], [9.926, 6.495, 11.911], [10.377, 5.466, 17.442], [10.26, 2.204, 13.767], [8.674, 1.404, 9.179], [1.144, 7.318, 9.893], [1.641, 4.142, 10.746], [6.398, 7.084, 8.708], [7.957, 8.121, 10.438], [7.287, 0.715, 14.903], [9.854, 3.272, 14.914], [0.449, 4.459, 9.643], [8.614, 0.208, 10.302], [7.916, 3.668, 12.261], [1.183, 2.876, 11.652], [3.985, 4.706, 6.077], [2.398, 1.991, 13.918], [6.698, 10.297, 13.752], [5.349, 4.508, 5.151], [6.988, 3.467, 6.985], [1.073, 0.312, 12.488], [4.234, 1.465, 10.772], [10.188, 5.199, 8.39], [9.614, 4.097, 7.352], [3.559, 9.748, 11.949], [8.946, 6.193, 8.674], [3.477, 3.138, 6.316], [1.836, 5.505, 11.615], [4.702, 2.614, 8.397], [7.424, 3.782, 10.767], [7.58, 9.621, 10.973], [4.457, 2.856, 9.971], [4.295, 1.884, 7.013], [1.14, 1.871, 12.945], [2.595, 9.152, 5.967], [4.532, 5.652, 7.327], [8.241, 4.316, 5.019], [0.747, 9.041, 7.886], [3.114, 3.761, 10.124], [0.919, 6.862, 11.483], [7.705, 9.668, 12.618], [1.097, 6.25, 15.03], [8.18, 1.117, 5.981], [0.695, 7.567, 5.608], [9.844, 1.242, 7.99], [0.072, 10.287, 5.787], [0.232, 5.026, 5.138], [1.63, 9.828, 10.212], [2.716, 5.594, 5.552], [6.854, 4.629, 5.834], [5.634, 1.477, 6.2], [7.288, 1.22, 8.392], [8.47, 2.897, 9.838], [9.772, 1.103, 6.339], [1.936, 9.65, 11.798], [5.046, 8.304, 6.78], [3.22, 8.6, 8.51], [7.475, 5.482, 10.613], [7.719, 6.742, 9.592], [6.85, 6.189, 6.343], [1.692, 8.64, 9.131], [0.929, 5.877, 7.567], [10.278, 2.436, 5.54], [4.812, 0.187, 11.559], [7.044, 1.832, 6.895], [7.132, 4.84, 21.127], [3.254, 3.099, 22.968], [5.751, 4.857, 19.591], [2.005, 6.591, 24.555], [6.108, 4.846, 24.978], [6.914, 6.569, 19.258], [8.298, 10.005, 20.808], [0.858, 4.842, 24.981], [2.006, 3.093, 24.555], [1.833, 8.395, 21.288], [8.503, 3.093, 22.969], [5.124, 8.512, 17.436], [4.377, 1.395, 21.328], [9.917, 8.341, 23.45], [7.255, 3.094, 24.555], [9.53, 6.98, 19.359], [3.173, 10.185, 20.838], [0.861, 8.342, 24.975], [4.668, 8.345, 23.45], [5.782, 10.095, 23.165], [4.408, 4.864, 21.31], [3.078, 3.122, 20.88], [0.759, 3.521, 15.774], [0.86, 1.344, 24.978], [8.502, 6.596, 22.968], [7.1, 1.125, 20.786], [9.628, 4.96, 21.207], [0.328, 5.023, 19.463], [3.301, 4.847, 24.927], [3.073, 6.542, 20.88], [0.531, 6.59, 23.165], [1.521, 6.8, 19.505], [9.772, 8.358, 21.334], [9.824, 9.824, 19.395], [8.162, 6.578, 20.907], [4.409, 6.572, 19.408], [0.533, 3.094, 23.164], [3.252, 10.093, 22.967], [4.748, 2.504, 16.031], [9.918, 4.842, 23.452], [7.067, 8.336, 21.224], [6.145, 4.498, 14.581], [5.679, 8.265, 19.589], [1.505, 8.161, 12.301], [8.552, 1.347, 24.926], [2.004, 10.092, 24.552], [8.792, 8.184, 17.658], [10.114, 3.141, 19.506], [1.875, 4.756, 20.861], [9.918, 1.344, 23.451], [6.11, 1.344, 24.98], [7.254, 6.594, 24.554], [5.672, 1.528, 19.454], [3.302, 8.344, 24.925], [8.446, 3.024, 20.782], [3.302, 1.345, 24.92], [4.339, 8.356, 21.263], [8.549, 4.845, 24.923], [4.668, 4.845, 23.451], [1.4, 1.354, 17.488], [8.553, 8.344, 24.927], [8.502, 10.095, 22.969], [0.404, 1.19, 19.08], [5.781, 3.094, 23.166], [3.252, 6.594, 22.968], [6.11, 8.346, 24.978], [1.929, 1.52, 20.521], [0.529, 10.093, 23.165], [7.0, 3.166, 19.34], [4.67, 1.344, 23.449], [7.256, 10.094, 24.556], [5.781, 6.596, 23.164], [4.716, 6.481, 15.509], [4.399, 3.119, 19.35], [8.752, 2.576, 15.911], [5.025, 4.262, 15.887], [7.326, 7.187, 16.483], [6.38, 1.143, 17.545], [0.604, 8.402, 19.868], [5.753, 7.81, 15.959], [1.75, 9.82, 19.366], [9.575, 1.264, 21.272], [5.519, 0.575, 12.975], [4.695, 10.173, 19.475], [8.411, 5.533, 12.938], [2.566, 2.156, 15.918], [9.335, 4.693, 14.489], [5.72, 4.753, 17.454], [8.964, 1.354, 18.195], [1.505, 5.127, 16.652], [7.441, 9.192, 18.932], [8.554, 9.896, 16.625], [6.004, 8.965, 14.547], [3.122, 4.392, 15.767], [2.261, 6.783, 17.056], [0.957, 7.85, 15.966], [5.998, 9.954, 10.68], [9.674, 7.918, 15.709], [1.776, 9.166, 15.229], [1.95, 4.283, 18.232], [7.975, 1.089, 16.716]]}, "structure_after_r2SCAN": {"cell_angstrom": [10.5, 10.5, 30.0], "elements": "Si O Si O Si O Si Si O O O Si O Si O O O Si O O O O Si O Si O O O O Si O O O O O O Si Si Si Si Si O O O O O Si O O O O O O O O O Si O O O Si Si O O O Si O Si O O Si Si O O Hf Hf O O Hf O Hf O O O O Hf Hf O Hf O Hf O O Hf O O O O O Hf O Hf O O O O Hf O O O O Hf O O Hf O O Hf Hf O O Hf O Hf Hf O Hf O O O Hf O O O Hf O O O O O O Hf Hf O O O O W O O W W O O O O Lu Lu O O O W O O O O O W O O O O W", "tags": "01010000111111011111110110011001001011101000011110000010000101001101001012122112212112211222111221112121111122121111221112221212122122122212122211111111111111111111111111111", "positions_angstrom": [[3.743, 9.258, 7.117], [5.899, 3.581, 10.449], [0.996, 9.025, 6.275], [1.196, 8.747, 17.599], [5.669, 6.847, 7.283], [3.729, 0.395, 7.33], [1.188, 6.043, 5.956], [9.689, 3.949, 5.724], [9.975, 6.722, 11.892], [11.098, 5.784, 17.282], [10.761, 2.284, 13.901], [8.687, 1.449, 9.147], [1.172, 7.385, 9.898], [1.701, 4.22, 10.713], [6.398, 7.084, 8.708], [7.97, 8.178, 10.42], [7.8, 1.127, 14.759], [10.485, 3.58, 14.815], [0.467, 4.492, 9.653], [8.732, 0.254, 10.251], [7.994, 3.643, 12.22], [1.304, 2.916, 11.595], [3.985, 4.706, 6.077], [2.877, 2.173, 13.678], [7.07, 10.678, 13.693], [5.349, 4.508, 5.151], [6.988, 3.467, 6.985], [1.351, 0.38, 12.533], [4.313, 1.573, 10.824], [10.188, 5.199, 8.39], [9.614, 4.097, 7.352], [3.777, 9.833, 11.999], [8.946, 6.193, 8.674], [3.477, 3.138, 6.316], [1.847, 5.566, 11.613], [4.702, 2.614, 8.397], [7.471, 3.824, 10.738], [7.706, 9.701, 10.951], [4.5, 2.933, 9.956], [4.295, 1.884, 7.013], [1.5, 1.948, 12.884], [2.595, 9.152, 5.967], [4.532, 5.652, 7.327], [8.241, 4.316, 5.019], [0.747, 9.041, 7.886], [3.181, 3.872, 10.095], [0.989, 6.963, 11.484], [7.946, 9.873, 12.577], [1.778, 6.545, 14.854], [8.18, 1.117, 5.981], [0.695, 7.567, 5.608], [9.844, 1.242, 7.99], [0.072, 10.287, 5.787], [0.232, 5.026, 5.138], [1.774, 9.879, 10.231], [2.716, 5.594, 5.552], [6.854, 4.629, 5.834], [5.634, 1.477, 6.2], [7.288, 1.22, 8.392], [8.488, 2.95, 9.777], [9.772, 1.103, 6.339], [2.158, 9.698, 11.801], [5.046, 8.304, 6.78], [3.22, 8.6, 8.51], [7.542, 5.528, 10.64], [7.735, 6.783, 9.59], [6.85, 6.189, 6.343], [1.714, 8.696, 9.135], [0.929, 5.877, 7.567], [10.278, 2.436, 5.54], [4.981, 0.338, 11.61], [7.044, 1.832, 6.895], [7.931, 5.193, 20.962], [4.06, 3.487, 22.792], [6.521, 5.222, 19.439], [2.811, 6.979, 24.379], [6.914, 5.233, 24.803], [7.635, 6.944, 19.147], [9.064, 10.39, 20.613], [1.665, 5.23, 24.805], [2.812, 3.481, 24.379], [2.652, 8.773, 21.077], [9.309, 3.48, 22.793], [5.66, 8.872, 17.421], [5.152, 1.792, 21.171], [10.723, 8.729, 23.275], [8.061, 3.481, 24.379], [10.276, 7.388, 19.175], [3.914, 10.591, 20.67], [1.667, 8.73, 24.799], [5.474, 8.733, 23.274], [6.588, 10.483, 22.989], [5.201, 5.234, 21.148], [3.85, 3.501, 20.711], [1.432, 3.866, 15.594], [1.667, 1.731, 24.802], [9.308, 6.984, 22.792], [7.888, 1.526, 20.643], [10.426, 5.359, 21.035], [1.086, 5.387, 19.288], [4.108, 5.234, 24.751], [3.838, 6.915, 20.712], [1.337, 6.978, 22.989], [2.268, 7.164, 19.343], [10.602, 8.787, 21.145], [10.525, 10.15, 19.116], [8.938, 6.949, 20.73], [5.146, 6.93, 19.249], [1.339, 3.481, 22.989], [4.058, 10.48, 22.791], [5.499, 2.916, 15.695], [10.724, 5.229, 23.276], [7.883, 8.723, 21.068], [6.898, 5.037, 14.416], [6.424, 8.646, 19.455], [1.7, 8.215, 12.292], [9.358, 1.735, 24.75], [2.81, 10.48, 24.376], [9.585, 8.732, 17.486], [10.87, 3.511, 19.332], [2.654, 5.131, 20.682], [10.724, 1.732, 23.275], [6.916, 1.731, 24.804], [8.06, 6.982, 24.378], [6.431, 1.906, 19.321], [4.109, 8.731, 24.749], [9.21, 3.379, 20.597], [4.108, 1.733, 24.744], [5.141, 8.73, 21.116], [9.355, 5.232, 24.747], [5.474, 5.232, 23.276], [2.135, 1.754, 17.285], [9.359, 8.732, 24.751], [9.308, 10.483, 22.794], [1.127, 1.562, 18.862], [6.588, 3.482, 22.99], [4.059, 6.982, 22.792], [6.917, 8.734, 24.802], [2.704, 1.915, 20.316], [1.335, 10.48, 22.989], [7.76, 3.54, 19.176], [5.476, 1.731, 23.273], [8.062, 10.482, 24.38], [6.588, 6.983, 22.988], [5.395, 6.819, 15.458], [5.164, 3.489, 19.189], [9.308, 3.083, 15.865], [5.744, 4.679, 15.692], [7.98, 7.724, 16.45], [7.037, 1.519, 17.403], [1.379, 8.769, 19.667], [6.353, 8.205, 15.958], [2.45, 10.243, 19.216], [10.376, 1.617, 21.072], [5.78, 0.831, 12.963], [5.424, 10.568, 19.349], [8.566, 5.52, 12.886], [3.263, 2.507, 15.628], [9.997, 4.919, 14.18], [6.425, 5.066, 17.286], [9.641, 1.726, 18.03], [2.217, 5.451, 16.482], [8.123, 9.638, 18.768], [9.328, 10.365, 16.369], [6.416, 9.432, 14.628], [3.833, 4.74, 15.569], [2.97, 7.107, 16.864], [1.67, 8.154, 15.76], [6.133, 10.086, 10.72], [10.376, 8.266, 15.593], [2.524, 9.432, 15.0], [2.708, 4.648, 18.063], [8.616, 1.509, 16.539]]}, "run_times": ["melt and quench of 2 cells with the learned potential PET-MAD, 64 runs (173 atoms): 2,756 to 6,761 s each on 4 vCPUs (AMD EPYC, Intel Xeon).", "r²SCAN relaxation, 127 runs (173 atoms): 136 to 1,190 s each on 16 vCPUs (AMD EPYC, Intel Xeon).", "HSE06 single point, 4 runs (173 atoms): 491 to 932 s each on 16 vCPUs (AMD EPYC, Intel Xeon)."]}